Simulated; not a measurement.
{"formula": "Cd2ZnTe3", "space_group": "Cc", "property": "point defect", "of": {"defect": "Cd on Zn's site"}, "method": {"name": "DD-RSH-CAM supercell at one k-point, with the atoms held where r²SCAN+rVV10 left them after a search in PBEsol, and corrected for its size", "program": "VASP 6.6.1, with our DFT code for the band gap and the permittivities, and pydefect 0.10.1 for the correction", "known_error": "This sort of defect wasn't checked systematically, but donors' levels deeper than 0.1 eV were 0.4 eV from measured ones on average, and anion vacancies' 0.2 eV."}, "notes": ["Charges from +2 to −2 were calculated, in a supercell of 48 atoms whose images lie 11.9 Å apart. There, at one mean-value k-point, away from Γ, VASP relaxed 15 defect structures with PBEsol, and then, with r²SCAN+rVV10, the best at each charge that the defect held. A relaxation stops, often at its first step in the second functional, once it is predicted to gain under 4 meV more in the first or 8 meV in the second, and that gain is counted. One that runs out of steps may have up to 50 meV left. The size correction (after Kumagai and Oba) uses a static permittivity of 10.5 to 10.6 by axis.", "An electron that might trap itself beside it wasn't sought. Only the nearest neighbours are listed, so longer bonds may be left out.", "The remaining notes are on the crystal's structure and ground state.", "The gap in r²SCAN+rVV10 is typically 20 to 30% too narrow, by our tests.", "With spin–orbit coupling a gap in r²SCAN+rVV10 is usually too narrow, so it needn't be nearer the real one than the gap without."], "values": {"host_band_gap_eV": 2.18, "stable_charges": [0], "transition_levels": []}, "structure": {"cell": {"a": 7.791, "b": 13.542, "c": 7.771, "beta": 109.16}, "sites": [["Cd", "4a", 0, 0.0845, 0], ["Cd", "4a", 0.0022, 0.2542, 0.4994], ["Zn", "4a", 0.0006, 0.4203, 0.9987], ["Te", "4a", 0.1166, 0.4253, 0.3602], ["Te", "4a", 0.1208, 0.2601, 0.8823], ["Te", "4a", 0.1423, 0.0843, 0.3832]], "relaxed_in": "r²SCAN+rVV10", "starting_structure": "a calculated one from the Alexandria database"}, "ground_state": {"method": "r²SCAN+rVV10", "program": "our DFT code", "energy_above_hull_meV_per_atom": 4, "magnetic_order": "none"}, "notes_on_the_results": {"notes": ["VASP then ran DD-RSH-CAM on one of the defect's structures and on the perfect cell, with the atoms held. Those are the states that were stable in r²SCAN or might become so, and the hybrid hasn't tested any other charge. The valence-band top is the perfect cell's highest level, moved by r²SCAN's step from its k-point to the true top, and the gap of 2.2 eV is DD-RSH-CAM's by our DFT code. These values leave out spin–orbit coupling, which narrows the ground state's gap by 0.26 eV. DD-RSH-CAM's share of exact exchange falls from 100% at short range to 13% at long range, which is the inverse of the crystal's electronic permittivity, and is half way between at 0.4 Å.", "The defect is neutral at every Fermi level, with no level found in the gap. No positive state was found to be stable in the gap. No negative state was found to be stable in the gap.", "Counting from the valence-band top, the study from r²SCAN+rVV10's energies, in HSE06's gap of 1.8 eV, has no level in the gap.", "At a charge of 0, it has 4 Te at 2.79 Å, where Zn had 4 Te at 2.64 Å."]}, "run_times": {"this_property": ["Our DFT code, r²SCAN DFPT permittivity and Born charges with their ground state (12 atoms, 4×4×4 k-mesh, 6×6×6 k-mesh for the density and further k-points of its own for the field's response): 3.1 min on 16 vCPUs (AMD EPYC).", "Our DFT code, RPA@r²SCAN dielectric matrix at one q-point with its ground state (12 atoms, 1 k-point, 1,615 empty bands, 150 eV screening cutoff): 21 s on 16 vCPUs (AMD EPYC).", "Our DFT code, DD-RSH-CAM single point (12 atoms, 36 k-points): 4.3 min on 16 vCPUs (Intel Xeon).", "Our DFT code, r²SCAN single point, 2 runs (12 atoms): 16 s (3×3×3 k-mesh) and 49 s (108 k-points) on 4 vCPUs (AMD EPYC).", "Our DFT code, r²SCAN single point with band energies (12 atoms, 3×3×3 k-mesh, bands at 80 k-points): 20 s on 16 vCPUs (AMD EPYC).", "Our DFT code, r²SCAN single point with band energies, 2 runs (12 atoms): 19 s (3×3×3 k-mesh, bands at 5 k-points) and 30 s (60 k-points, bands at 4 k-points) on 4 vCPUs.", "Our DFT code, HSE06 single point (12 atoms, 36 k-points): 2.8 min on 16 vCPUs (AMD EPYC).", "Our DFT code, r²SCAN DFPT Γ-point phonons, permittivity and Born charges with their ground state (12 atoms, 4×4×4 k-mesh, 6×6×6 k-mesh for the density and further k-points of its own for the field's response): 3.5 min on 16 vCPUs (AMD EPYC).", "pydefect, finite-size charge corrections, 12 runs: 2 to 3 s each on 4 vCPUs (AMD EPYC), summing to 28 s.", "Its runs, timed or not, include those on the perfect crystal, and the semilocal search for the defect's structures."]}}